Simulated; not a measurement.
{"formula": "CaY4Pd15", "space_group": "P4/mmm", "property": "electric field gradients and quadrupole couplings", "method": {"name": "r²SCAN", "program": "our DFT code", "known_error": "In our tests on 74 crystals, 83 quadrupole couplings of various elements lay typically 10% from the measured ones, and within 25% four times in five, though small ones can be far off."}, "notes": ["The gradients are for atoms at rest. Vzz is the tensor's principal value of largest size. A coupling is the size of eQVzz/h, for the isotope's tabulated quadrupole moment Q (Stone, IAEA, INDC(NDS)-0833, 2021). A site's number counts its element's sites in the structure's order."], "caution": "Some of these results are doubtful; see the notes after them.", "values": {"sites": {"Ca": {"Vzz_1e21_V_per_m2": 0.05, "asymmetry": 0.0, "Vzz_axis": "along c", "isotope": "43Ca", "quadrupole_coupling_size_MHz": 0.052, "highest_NQR_line_MHz": 0.011}, "Y1": {"Vzz_1e21_V_per_m2": -0.08, "asymmetry": 0.0}, "Y2": {"Vzz_1e21_V_per_m2": -0.04, "asymmetry": 0.0}, "Pd1": {"Vzz_1e21_V_per_m2": -9.19, "asymmetry": 0.0, "isotope": "105Pd", "quadrupole_coupling_size_MHz": 147, "highest_NQR_line_MHz": 44.0}, "Pd2": {"Vzz_1e21_V_per_m2": -10.3, "asymmetry": 0.01, "isotope": "105Pd", "quadrupole_coupling_size_MHz": 164, "highest_NQR_line_MHz": 49.2}, "Pd3": {"Vzz_1e21_V_per_m2": -10.4, "asymmetry": 0.0, "isotope": "105Pd", "quadrupole_coupling_size_MHz": 166, "highest_NQR_line_MHz": 49.7}, "Pd4": {"Vzz_1e21_V_per_m2": -10.1, "asymmetry": 0.0, "isotope": "105Pd", "quadrupole_coupling_size_MHz": 162, "highest_NQR_line_MHz": 48.6}, "Pd5": {"Vzz_1e21_V_per_m2": -9.93, "asymmetry": 0.09, "isotope": "105Pd", "quadrupole_coupling_size_MHz": 159, "highest_NQR_line_MHz": 47.5}, "Pd6": {"Vzz_1e21_V_per_m2": -10.1, "asymmetry": 0.08, "isotope": "105Pd", "quadrupole_coupling_size_MHz": 161, "highest_NQR_line_MHz": 48.3}}}, "structure": {"cell": {"a": 4.094, "c": 20.476}, "sites": [["Ca", "1a", 0, 0, 0], ["Y", "2g", 0, 0, 0.1996], ["Y", "2g", 0, 0, 0.4], ["Pd", "1c", 0.5, 0.5, 0], ["Pd", "2e", 0, 0.5, 0.5], ["Pd", "2h", 0.5, 0.5, 0.2003], ["Pd", "2h", 0.5, 0.5, 0.4], ["Pd", "4i", 0, 0.5, 0.1012], ["Pd", "4i", 0, 0.5, 0.3001]], "relaxed_in": "r²SCAN", "starting_structure": "a guess, made by putting other elements into another crystal's structure, and relaxing or resizing it with learned potentials"}, "ground_state": {"method": "r²SCAN", "program": "our DFT code", "energy_above_hull_meV_per_atom": 11, "magnetic_order": "none"}, "notes_on_the_results": {"notes": ["At Ca, a coarser mesh of k-points changes the gradient by 20%.", "The gradient at Pd1, Pd2, Pd3, Pd4, Pd5 and Pd6 is what is left of large parts that cancel. In our repeats of gradients over 0.3 × 10²¹ V/m² that passed our other checks, our DFT code's and VASP's sizes differed by over a quarter at 3 of 36 sites of Pd and 12 of 55 of Pt.", "At Y1, Y2, Pd1, Pd2, Pd3, Pd4, Pd5 and Pd6, a coarser mesh of k-points may change the gradient by up to a quarter, or by 0.04 × 10²¹ V/m² where it is small."]}, "run_times": {"this_property": ["Our DFT code, r²SCAN single point with electric field gradients, 2 runs (20 atoms): 30 s (288 k-points) and 42 s (576 k-points) on 16 vCPUs (Intel Xeon)."]}}